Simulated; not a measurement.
{"formula": "La2Se3", "space_group": "R-3c", "property": "effective masses", "method": {"name": "r²SCAN+rVV10 without spin–orbit coupling or phonons, as the bare bands' conductivity masses, averaged over each edge's carriers at 300 K", "program": "The DFT code and BoltzTraP2 26.3.1", "known_error": "In our tests against HSE06 with spin–orbit coupling, r²SCAN's mean masses were 8% off for the electrons of 12 semiconductors and 13% off for the holes of nine, which were mostly too light."}, "notes": ["A carrier's mass is the harmonic mean over directions.", "The distance to the next band is the least at one k-point, among the states within 0.1 eV of the edge.", "Coordinates of k are in the reciprocal axes of the conventional cell.", "The remaining notes are on the crystal's structure and ground state.", "The gap in r²SCAN+rVV10 is typically 20 to 30% too narrow, by our tests."], "caution": "Some of these results are doubtful; see the notes after them.", "structure": {"cell": {"a": 7.622, "c": 19.794}, "sites": [["La", "12c", 0, 0, 0.1457], ["Se", "18e", 0.2946, 0, 0.25]], "relaxed_in": "r²SCAN+rVV10", "starting_structure": "a calculated one from the Alexandria database"}, "values": {"electron_mass_mₑ": 1.4, "electron_masses_by_direction_mₑ": {"in the ab plane": 1.3, "along c": 1.7}, "electron_density_of_states_mass_mₑ": 4.6, "effective_density_of_conduction_states_at_300_K_per_cm3": 2.5e+20, "conduction_bottom_at": "near k = (0.29, 0.29, 0)", "distance_to_the_next_conduction_band_eV": 0.0, "hole_mass_mₑ": 2.7, "hole_masses_by_direction_mₑ": {"in the ab plane": 3.3, "along c": 2.0}, "hole_density_of_states_mass_mₑ": 8.7, "effective_density_of_valence_states_at_300_K_per_cm3": 6.4e+20, "valence_top_at": "near k = (0.24, 0, 0.67)", "distance_to_the_next_valence_band_eV": 0.0}, "ground_state": {"method": "r²SCAN+rVV10", "program": "dft", "energy_above_hull_meV_per_atom": 110, "magnetic_order": "none"}, "notes_on_the_results": {"notes": ["HSE06 puts the valence top at Γ, so the holes' masses may differ from these.", "With spin–orbit coupling the valence top is at Γ, so the holes' masses may differ from these.", "The remaining notes are on the crystal's structure and ground state.", "The crystal lies 110 meV per atom above another structure of this formula, one built by analogy with a form of Pm₂Se₃, in space group Pnma."]}, "run_times": {"this_property": ["r²SCAN+rVV10 single point with band energies, 2 runs (10 atoms, 3×3×3 k-mesh): 5 s (bands at 2 k-points) and 11 s (bands at 28 k-points) on 4 vCPUs (Intel Xeon).", "r²SCAN+rVV10 single point with band energies, 5 runs (10 atoms, 3×3×3 k-mesh): from 11 s (bands at 63 k-points) to 39 s (bands at 320 k-points) on 16 vCPUs (Intel Xeon), summing to 2.0 min.", "BoltzTraP2, band interpolation and Boltzmann transport (10 atoms, 8 bands, 486 irreducible k-points): 20 s on 4 vCPUs (AMD EPYC).", "Together these used 35 vCPU-minutes."]}}